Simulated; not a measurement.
{"material": "amorphous Al₅₈B₂₅La₁₇ oxynitride with 38% N", "family": "silicate glasses and oxynitrides", "design": {"base": "Al", "second": "B", "second_percent": 25, "third": "La", "third_percent": 17, "fourth": null, "fourth_percent": 0, "nitrogen": 38}, "nominal_atomic_percent": {"Al": 25.66, "B": 11.06, "La": 7.52, "N": 21.19, "O": 34.57}, "method": "One cell of this glass, which learned potentials quenched from the melt and DFT then relaxed. One cell's values scatter about the glass's. Springs kept the hot anions from pairing. So fast a quench leaves more disorder than a real glass has, and the composition may really crystallise or unmix. VASP then calculated the cells in r²SCAN+rVV10 at one k-point, without spin. A cell counts as relaxed if no force is over 0.15 eV/Å. A learned potential proposes how the ions follow a strain or a field, and directions in which it slides are pinned. That can leave one cell's modulus a fifth too high. The moduli are Voigt's averages, an upper bound. Neighbours are counted within 1.32 times the cation's usual distance to its three nearest anions, and their means are over the cations. The mean bond length averages each kind of bond's median. The formation energy is from the elements' crystals and molecules, whose runs had their own cutoff and k-meshes, with no correction. The electrons' responses are plain r²SCAN's. The spectrum is of independent electrons on a finer mesh, with the empty bands raised by HSE06's shift. Tauc's line is fitted where α is 30,000 to 200,000 per cm, and no gap is given where it ends well below the cells' lowest transitions. The index is at 633 nm, from ε∞ in a finite field, with that spectrum's dispersion.", "check_against_measurements": {"summary": "Against measurements on dense films and bulk glasses of oxides and oxynitrides, this method's mean error, and its root-mean-square error in a change, were: density 1% low and 5% (45 cases); Young's modulus 18% low and 21% (29 cases); index 1% high and 3% (34 cases); dielectric constant κ 3% low and 37% (76 cases); Tauc gap 13% low and 23% (31 cases, and 1 with no value). Over amorphous materials of all sorts, they were 1% high and 2% for 50 bond lengths, and 1% high and 13% for 53 coordination numbers. No formation energy or thermal conductivity was compared.", "properties": {"density": {"bar": "met", "least_change_taken_as_resolved": "12%"}, "Young's modulus": {"bar": "missed, with an error in a change of 21% (23% among films), against a bar of 11% and 64% for predicting no change", "least_change_taken_as_resolved": "26%"}, "refractive index": {"bar": "missed, with an error in a change of 4.1% among films, against a bar of 3.5% and 19% for predicting no change", "least_change_taken_as_resolved": "7%"}, "dielectric constant κ": {"bar": "missed, with an error in a change of 37% (45% among films), against a bar of 15% and 90% for predicting no change", "least_change_taken_as_resolved": "57%"}, "Tauc gap": {"bar": "missed, with an error in a change of 23%, against a bar of 9% and 39% for predicting no change", "least_change_taken_as_resolved": "26%"}, "mean bond length": {"bar": "missed, with an error in a change of 2.7% among films, against a bar of 2% and 22% for predicting no change", "least_change_taken_as_resolved": "4%"}, "mean coordination number": {"bar": "missed, with an error in a change of 13% (15% among films), against a bar of 10% and 69% for predicting no change", "least_change_taken_as_resolved": "17%"}}}, "caution": "Some of these results are doubtful; see the notes after them.", "atoms_in_the_cell": {"Al": 25, "B": 11, "La": 7, "N": 21, "O": 33}, "density_g_per_cm3": 3.662, "youngs_modulus_gpa": 116.611, "mean_coordination": 4.256, "mean_bond_length_angstrom": 1.947, "formation_energy_ev_per_atom": -2.41, "static_dielectric_constant": 11.377, "refractive_index": 1.889, "tauc_gap_ev": 4.035, "bulk_modulus_gpa": 104.24, "shear_modulus_gpa": 44.387, "electronic_dielectric_constant": 3.473, "hse06_gap_between_levels_at_gamma_ev": 3.939, "failures": [], "structure_from_the_learned_potential": {"cubic_cell_side_angstrom": 10.551, "positions_angstrom": {"Al": [[3.658, 2.695, 5.675], [6.686, 8.268, 9.503], [6.181, 3.09, 7.5], [1.607, 3.229, 7.605], [6.016, 4.549, 5.461], [1.354, 5.17, 5.336], [1.646, 8.91, 2.028], [5.156, 0.825, 1.062], [9.194, 9.612, 8.246], [7.982, 0.258, 0.303], [4.631, 5.414, 1.404], [3.628, 0.497, 3.2], [8.867, 5.311, 5.23], [9.7, 10.093, 2.447], [10.241, 6.658, 7.097], [7.071, 6.17, 7.055], [9.11, 4.026, 8.319], [6.713, 0.064, 3.18], [2.318, 7.38, 6.335], [0.409, 7.854, 4.354], [4.661, 8.652, 1.258], [8.065, 2.427, 4.624], [5.351, 3.033, 3.111], [6.491, 6.906, 3.536], [1.826, 5.599, 2.54]], "B": [[1.714, 6.143, 0.059], [10.196, 3.91, 3.256], [3.959, 6.91, 4.649], [9.887, 2.022, 1.625], [8.052, 10.485, 5.649], [1.199, 1.079, 8.594], [6.812, 6.924, 1.243], [10.493, 1.07, 9.977], [4.529, 10.375, 9.494], [3.622, 1.185, 7.68], [10.354, 4.384, 0.693]], "La": [[1.993, 9.103, 9.214], [4.076, 5.748, 8.624], [9.327, 7.305, 0.335], [5.352, 9.216, 6.52], [0.918, 0.456, 5.134], [7.24, 3.843, 0.365], [2.802, 3.143, 0.343]], "N": [[10.493, 0.299, 8.677], [9.997, 3.466, 1.813], [5.406, 7.047, 1.812], [1.316, 1.519, 9.977], [8.788, 5.533, 7.29], [4.074, 10.445, 8.156], [4.549, 2.186, 7.212], [5.085, 10.127, 2.453], [2.118, 1.358, 7.497], [7.131, 5.939, 5.043], [7.033, 6.668, 10.376], [9.219, 3.762, 4.254], [8.164, 9.369, 9.738], [5.726, 4.893, 7.227], [9.472, 1.374, 0.371], [0.948, 5.213, 0.903], [5.038, 7.666, 4.587], [5.249, 9.289, 10.132], [2.808, 6.268, 4.888], [10.341, 6.4, 5.2], [7.852, 7.051, 2.243]], "O": [[7.01, 10.063, 4.821], [1.322, 7.343, 2.847], [10.097, 9.317, 3.95], [0.106, 9.236, 1.241], [7.994, 10.188, 2.047], [4.923, 4.336, 10.5], [4.033, 0.873, 10.322], [3.424, 7.878, 7.549], [0.868, 4.528, 3.607], [2.533, 4.047, 8.817], [7.02, 3.064, 5.875], [8.107, 9.916, 6.865], [10.163, 1.239, 2.727], [6.484, 7.668, 7.797], [2.093, 10.237, 3.085], [6.75, 1.88, 3.446], [3.312, 1.223, 4.757], [3.074, 6.158, 0.243], [10.18, 8.191, 7.912], [1.089, 7.042, 9.83], [9.537, 4.488, 10.114], [7.554, 3.155, 8.636], [1.474, 8.713, 5.575], [4.226, 1.98, 2.204], [3.319, 4.734, 2.36], [10.455, 3.246, 7.622], [2.923, 8.804, 0.9], [1.399, 6.041, 7.098], [8.863, 0.963, 5.234], [4.733, 3.653, 4.63], [6.67, 1.438, 0.53], [5.988, 4.406, 2.307], [2.135, 3.634, 5.921]]}}, "structure_relaxed_by_dft": {"cubic_cell_side_angstrom": 10.548, "positions_angstrom": {"Al": [[3.659, 2.718, 5.66], [6.684, 8.229, 9.508], [6.179, 3.087, 7.497], [1.578, 3.18, 7.586], [6.011, 4.559, 5.459], [1.353, 5.172, 5.347], [1.648, 8.903, 2.069], [5.145, 0.868, 1.071], [9.176, 9.583, 8.246], [7.971, 0.275, 0.296], [4.608, 5.432, 1.355], [3.632, 0.498, 3.214], [8.847, 5.301, 5.224], [9.706, 10.118, 2.444], [10.217, 6.615, 7.114], [7.073, 6.147, 7.074], [9.105, 3.976, 8.306], [6.712, 0.08, 3.168], [2.284, 7.396, 6.359], [0.357, 7.859, 4.378], [4.683, 8.651, 1.274], [8.048, 2.432, 4.609], [5.333, 3.058, 3.098], [6.493, 6.922, 3.533], [1.814, 5.61, 2.561]], "B": [[1.733, 6.169, 0.061], [10.192, 3.911, 3.244], [3.948, 6.93, 4.636], [9.896, 2.038, 1.606], [8.056, 10.481, 5.631], [1.192, 1.04, 8.589], [6.85, 6.918, 1.258], [10.5, 1.029, 9.98], [4.585, 10.366, 9.473], [3.642, 1.199, 7.675], [10.369, 4.408, 0.673]], "La": [[2.104, 9.142, 9.281], [3.98, 5.671, 8.539], [9.367, 7.344, 0.317], [5.385, 9.179, 6.517], [0.909, 0.473, 5.146], [7.232, 3.877, 0.344], [2.776, 3.122, 0.359]], "N": [[10.502, 0.239, 8.68], [10.015, 3.482, 1.788], [5.431, 7.041, 1.807], [1.336, 1.466, 9.975], [8.779, 5.47, 7.266], [4.153, 10.472, 8.132], [4.524, 2.238, 7.216], [5.085, 10.14, 2.439], [2.119, 1.313, 7.491], [7.118, 5.954, 5.05], [7.078, 6.642, 10.387], [9.195, 3.769, 4.219], [8.133, 9.376, 9.738], [5.726, 4.887, 7.234], [9.476, 1.371, 0.363], [0.949, 5.261, 0.909], [5.023, 7.692, 4.555], [5.231, 9.239, 10.112], [2.812, 6.28, 4.93], [10.33, 6.383, 5.217], [7.88, 7.065, 2.259]], "O": [[7.003, 10.069, 4.807], [1.301, 7.347, 2.882], [10.072, 9.329, 3.951], [0.128, 9.253, 1.251], [8.001, 10.214, 2.043], [4.899, 4.318, 10.46], [4.044, 0.856, 10.31], [3.42, 7.879, 7.553], [0.878, 4.521, 3.618], [2.444, 3.999, 8.838], [7.01, 3.068, 5.865], [8.117, 9.902, 6.844], [10.191, 1.263, 2.72], [6.502, 7.653, 7.797], [2.093, 10.241, 3.113], [6.724, 1.894, 3.439], [3.318, 1.236, 4.763], [3.107, 6.155, 0.203], [10.086, 8.114, 7.956], [1.13, 7.097, 9.839], [9.567, 4.489, 10.074], [7.547, 3.127, 8.635], [1.416, 8.72, 5.613], [4.203, 1.991, 2.217], [3.315, 4.767, 2.352], [10.424, 3.161, 7.59], [2.94, 8.771, 0.963], [1.391, 6.027, 7.116], [8.864, 0.973, 5.217], [4.726, 3.681, 4.62], [6.663, 1.46, 0.529], [5.975, 4.41, 2.263], [2.124, 3.627, 5.926]]}}, "notes_on_the_results": {"known_limit": "Over the 6 cells of amorphous Al₅₈B₂₅La₁₇ oxynitride with 38% N, 5 of the 67 B atoms have only two neighbours. The learned potential's fast quench often leaves such atoms, so boron's coordination here, and the properties that depend on it, needn't be a real glass's."}, "run_times": ["melt and quench on the learned potential PET-MAD-S 1.6 (with VASP's single points, to correct its pressure), 6 runs (97 to 104 atoms): 5,759 to 8,906 s each on 4 vCPUs (AMD EPYC).", "r²SCAN+rVV10 relaxation in VASP, 6 runs (97 to 104 atoms): 356 to 860 s each on 16 vCPUs (AMD EPYC, Intel Xeon).", "r²SCAN response to a field in VASP, 4 runs (97 to 104 atoms): 1,178 to 1,976 s each on 16 vCPUs (AMD EPYC).", "r²SCAN+rVV10 force constants in VASP, 4 runs (97 to 104 atoms): 470 to 819 s each on 16 vCPUs (AMD EPYC, Intel Xeon).", "r²SCAN+rVV10 elastic constants in VASP, 6 runs (97 to 104 atoms): 793 to 1,270 s each on 16 vCPUs (AMD EPYC, Intel Xeon).", "HSE06 levels in VASP, 4 runs (97 to 104 atoms): 128 to 216 s each on 16 vCPUs (AMD EPYC, Intel Xeon).", "r²SCAN optical spectrum in VASP, 4 runs (97 to 104 atoms): 554 to 1,091 s each on 16 vCPUs (AMD EPYC, Intel Xeon)."]}